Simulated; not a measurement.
{"formula": "C10H10Cl2HgN6O2", "space_group": "P-1", "property": "band gap", "method": {"name": "HSE06, without phonons or spin–orbit coupling, but for the values that name the coupling", "program": "dft", "known_error": "In our tests on 150 semiconductors to which it gave 1 to 4 eV, HSE06 missed the measured gap by 0.3 eV on average, and was up to about 1 eV too narrow in ionic ones."}, "notes": ["The change that spin–orbit coupling makes to the gap is from HSE06 made self-consistent with it.", "Coordinates of k are in the reciprocal axes of the conventional cell."], "structure": {"cell": {"a": 3.727, "b": 6.346, "c": 14.454, "alpha": 101.48, "beta": 91.63, "gamma": 97.8}, "sites": [["Hg", "1a", 0, 0, 0], ["C", "2i", 0.0951, 0.5761, 0.8101], ["C", "2i", 0.0966, 0.4751, 0.7151], ["C", "2i", 0.125, 0.138, 0.2341], ["C", "2i", 0.1304, 0.2421, 0.3284], ["C", "2i", 0.282, 0.1357, 0.4014], ["O", "2i", 0.4168, 0.9667, 0.3744], ["N", "2i", 0.0135, 0.2297, 0.1655], ["N", "2i", 0.0152, 0.4344, 0.3543], ["N", "2i", 0.2727, 0.2319, 0.4914], ["H", "2i", 0.1842, 0.5022, 0.8667], ["H", "2i", 0.153, 0.3664, 0.5113], ["H", "2i", 0.1905, 0.3185, 0.6953], ["H", "2i", 0.2156, -0.0191, 0.2138], ["H", "2i", 0.3833, 0.1634, 0.5421], ["Cl", "2i", 0.3984, 0.7581, 0.0572]], "relaxed_in": "r²SCAN+rVV10", "starting_structure": "a measured one from the Crystallography Open Database"}, "values": {"band_gap_eV": 3.51, "gap_type": "direct", "valence_top_at": "zone-boundary point k = (0, 0.5, 0)", "conduction_bottom_at": "zone-boundary point k = (0, 0.5, 0)", "least_direct_gap_eV": 3.51, "band_gap_with_spin_orbit_eV": 3.48, "least_direct_gap_with_spin_orbit_eV": 3.48}, "ground_state": {"method": "r²SCAN+rVV10", "program": "dft", "energy_above_hull_meV_per_atom": 217, "band_gap_eV": 2.52, "band_gap_with_spin_orbit_eV": 2.48, "magnetic_order": "none"}, "notes_on_the_results": {"notes": ["The valence bands are as high at the zone-boundary point k = (0, 0.5, −0.5), to within 0.01 eV.", "The conduction bands are as low at a point near k = (0.09, −0.48, 0.67), to within 0.01 eV.", "The remaining notes are on the crystal's structure and ground state.", "Its volume ends 7% smaller than in the measured structure from which it began. The calculation leaves out thermal and zero-point expansion."]}, "run_times": {"this_property": ["HSE06 single point with band energies, 2 runs (31 atoms): 17 s (18 k-points, bands at 3 k-points) and 24 s (32 k-points, bands at 7 k-points) on 16 vCPUs (AMD EPYC).", "HSE06+SOC single point with band energies (31 atoms, 18 k-points, bands at 3 k-points): 3.0 min on 16 vCPUs (Intel Xeon).", "Together these used 58 vCPU-minutes."]}}